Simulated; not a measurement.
{"formula": "Ni2TiIn", "space_group": "Fm-3m", "property": "relaxed structure and ground state", "method": {"name": "PBE0", "program": "dft", "in_general": "The crystal is relaxed with density functional theory in a plane-wave PAW code, using PBE0, a hybrid functional with a quarter of exact exchange, with spin. DFT starts from a learned potential's guess (PET-MAD or PET-OMat) where that lies near the starting structure, and from the starting structure too where the guess goes far. A few collinear magnetic orders are tried wherever a moment survives, and the relaxation keeps the starting symmetry unless such an order lowers it. All this is at 0 K, for perfectly ordered crystals, without zero-point energy, spin–orbit coupling, a Hubbard U or long-range dispersion forces. Here r²SCAN relaxes each crystal first and searches its magnetic orders. PBE0 then relaxes it again on a coarser k-mesh, and its energy is corrected to the usual mesh by the change that r²SCAN shows between the two. In HSE06, where we tested it, that leaves an error of about 2 meV per atom in an insulator, and up to 20 in a metal. Where both functionals give a crystal no moments and a gap of over 0.15 eV, and r²SCAN shows that the coarser mesh displaces its structure, that is corrected in the same way.", "caveats": ["Elemental Ni's magnetic order and energy are in doubt, since its d orbitals have several states. In our tests in HSE06, a ferromagnet of lower symmetry lay 0.05 eV per atom below the cubic one that was compared.", "In a magnetic alloy or element, PBE0 has several states of the d orbitals, and one of lower symmetry may lie below this one. In our tests in HSE06 one did in four of eight such metals, by 0.04 to 0.21 eV per atom."]}, "notes": ["In a magnetic alloy or element, PBE0 has several states of the d orbitals, and one of lower symmetry may lie below this one. In our tests in HSE06 one did in four of eight such metals, by 0.04 to 0.21 eV per atom.", "PBE0 began from r²SCAN's result, and ran on a coarser k-mesh. Its energy is corrected to the usual mesh by the change that r²SCAN shows between the two, which in a metal leaves it uncertain by 5 to 20 meV per atom.", "Elemental Ni's magnetic order and energy are in doubt, since its d orbitals have several states. In our tests in HSE06, a ferromagnet of lower symmetry lay 0.05 eV per atom below the cubic one that was compared."], "values": {"volume_Å3_per_atom": 13.94, "density_g_per_cm3": 8.34, "band_gap_eV": 0.0, "magnetic_order": "ferromagnetic", "net_spin_moment_μB_per_formula_unit": 1.03, "largest_atomic_spin_moment_μB": 0.38}, "structure": {"cell": {"a": 6.064}, "sites": [["Ni", "8c", 0.25, 0.25, 0.25], ["Ti", "4a", 0, 0, 0], ["In", "4b", 0.5, 0.5, 0.5]], "relaxed_in": "PBE0", "starting_structure": "a calculated one from the Materials Project", "before_relaxation": {"space_group": "Fm-3m", "cell": {"a": 6.126}, "sites": [["Ni", "8c", 0.25, 0.25, 0.25], ["Ti", "4a", 0, 0, 0], ["In", "4b", 0.5, 0.5, 0.5]]}}, "notes_on_the_results": {"notes": ["Relaxed Ni₂TiIn: space group Fm-3m, 4 atoms in the primitive cell, 13.94 Å³ per atom, 8.34 g/cm³", "Neighbours: Ni has 4 Ti at 2.63 Å, 4 In at 2.63 Å and 6 Ni at 3.03 Å. Ti has 8 Ni at 2.63 Å and 6 In at 3.03 Å. In has 8 Ni at 2.63 Å and 6 Ti at 3.03 Å.", "Formation energy: −0.379 eV per atom, from fcc Ni (space group Fm-3m, antiferromagnetic in the lowest state that our search found in PBE0, unlike the real metal), ω-Ti (space group P6/mmm; PBE0 puts this form 12 meV per atom lower than hcp Ti) and tetragonal In (space group I4/mmm).", "Magnetism: ferromagnetic, with a net moment of 1.03 μB per formula unit (μ₀M = 0.215 T). The moments within atomic spheres, whose radii are about 0.4 of each atom's shortest bond and so grow with it, are Ni 0.27, Ti 0.38 μB. r²SCAN gives smaller moments or none. These came from a start with parallel high spins in PBE0, which ended 2 meV per atom below its run from r²SCAN's state, before any atom moved. Opposed spins of that size weren't tried, so they may lie lower.", "r²SCAN had relaxed the crystal to 13.95 Å³ per atom.", "Band gap (PBE0): none, so it is a metal."]}, "run_times": {"this_calculation": ["r²SCAN single point, 20 runs: from 3 s (4 atoms, 8×8×8 k-mesh, light settings) to 17 s (8 atoms, 256 k-points, spin-polarised, light settings) on 4 vCPUs, summing to 2.4 min.", "r²SCAN single point (8 atoms, 256 k-points, spin-polarised, light settings): 3 s on 16 vCPUs (AMD EPYC).", "r²SCAN relaxation (4 atoms, 9×9×9 k-mesh, 5 steps): 9 s on 4 vCPUs (Intel Xeon Platinum 8259CL).", "r²SCAN relaxation (4 atoms, 16×16×16 k-mesh, 2 steps): 7 s on 16 vCPUs (Intel Xeon).", "PBE0 single point, 3 runs (4 atoms, 7×7×7 k-mesh): from 27 s to 3.1 min (spin-polarised) on 16 vCPUs, summing to 5.4 min.", "PBE0 relaxation, 2 runs (4 atoms, 7×7×7 k-mesh): 2.4 min (spin-polarised, 3 steps) and 3.1 min (4 steps) on 16 vCPUs.", "Together these used 3.1 vCPU-hours."]}}